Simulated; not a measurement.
{"formula": "Th3AsN3", "space_group": "R-3", "property": "band gap", "method": {"name": "HSE06, without phonons or spin–orbit coupling, but for the values that name the coupling", "program": "dft", "known_error": "In our tests on 150 semiconductors to which it gave 1 to 4 eV, HSE06 missed the measured gap by 0.3 eV on average, and was up to about 1 eV too narrow in ionic ones."}, "notes": ["HSE06's band edges were sought on its k-mesh, at points where the ground state's bands lie at or near their edges, and where its own levels pointed to a narrower gap. So a place that symmetry doesn't fix is usually taken from those bands, and is only rough.", "The change that spin–orbit coupling makes to the gap is from HSE06 made self-consistent with it.", "Coordinates of k are in the reciprocal axes of the conventional cell."], "values": {"band_gap_eV": 1.0, "gap_type": "indirect", "valence_top_at": "near k = (0.25, −0.14, 0.39)", "conduction_bottom_at": "Γ", "least_direct_gap_eV": 1.09, "least_direct_gap_at": "Γ", "band_gap_with_spin_orbit_eV": 1.0, "least_direct_gap_with_spin_orbit_eV": 1.06}, "structure": {"cell": {"a": 6.991, "c": 21.606}, "sites": [["Th", "18f", 0.0032, 0.3526, 0.4009], ["As", "6c", 0, 0, 0.1666], ["N", "18f", 0.0081, 0.3226, 0.6243]], "relaxed_in": "r²SCAN", "starting_structure": "a calculated one from the Alexandria database"}, "ground_state": {"method": "r²SCAN", "program": "dft", "energy_above_hull_meV_per_atom": 3, "band_gap_eV": 0.6, "band_gap_with_spin_orbit_eV": 0.63, "magnetic_order": "none"}, "notes_on_the_results": {"notes": ["At their nearest, the two edges' k-points lie 0.25 Å⁻¹ apart."]}, "run_times": {"this_property": ["HSE06 single point with band energies, 2 runs (14 atoms, bands at 1 k-point): 13 s (16 k-points) and 45 s (4×4×4 k-mesh) on 16 vCPUs (AMD EPYC).", "HSE06+SOC single point with band energies (14 atoms, 16 k-points, bands at 1 k-point): 2.1 min on 16 vCPUs (AMD EPYC).", "Together these used 49 vCPU-minutes."]}}